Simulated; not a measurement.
{"formula": "CuSc5S8", "space_group": "F-43m", "property": "Pockels effect", "method": {"name": "r²SCAN perturbation theory for χ⁽²⁾, the Raman tensors, the Born charges and the vibrations at Γ, in a clamped cell at 0 K and at low optical frequency", "program": "The DFT code, with our own scripts for combining those by Veithen, Gonze and Ghosez's formula", "known_error": "In our tests on three crystals whose gaps in r²SCAN are under 1.5 eV, CdSe's r was 0.9 times the measured one, GaAs's 1.4 times, and CuCl's had the wrong sign."}, "notes": ["r is in Voigt's notation, with x, y and z along a, b and c. Symmetry gives the entries that aren't listed, and all change sign in the inverted crystal.", "Each largest value is over all polarisations of the light and directions of the field. The field's sense, which isn't given, is the one that makes r positive, and its parts' signs follow that.", "A field E changes the refractive index n by −n³rE/2.", "Copper's filled 3d levels lie too high in r²SCAN, which often makes the gap far too narrow, so the electrons' response may be several times too large.", "A direction in square brackets is a lattice vector's.", "The remaining notes are on the crystal's structure and ground state.", "r²SCAN puts Cu's and Ag's filled d levels too high, so such a compound's gap is typically 0.6 to 1.1 eV too narrow, and can close."], "values": {"largest_r_pm_per_V": 2.89, "largest_n3r_pm_per_V": 57.1, "largest_n3r_over_the_permittivity_along_the_field_pm_per_V": 3.9, "of_the_largest_r": {"light_polarised": "along [111]", "field": "along [111]", "electrons_part_pm_per_V": 3.71, "ions_part_pm_per_V": -0.82, "clamped_permittivity_along_the_field": 14.6, "vibrations_that_give_most": [{"frequency_cm-1": 238, "part_pm_per_V": -1.64, "kinetic_energy": "61% on Sc and 38% on S"}, {"frequency_cm-1": 222, "part_pm_per_V": 0.58, "kinetic_energy": "68% on S and 28% on Sc"}, {"frequency_cm-1": 354, "part_pm_per_V": 0.52, "kinetic_energy": "57% on S and 43% on Sc"}]}, "r_pm_per_V": {"r41": -2.5}, "electrons_parts_pm_per_V": {"r41": -3.21}, "ions_parts_pm_per_V": {"r41": 0.71}, "refractive_index": 2.704}, "structure": {"cell": {"a": 10.577}, "sites": [["Cu", "4a", 0, 0, 0], ["Sc", "4c", 0.25, 0.25, 0.25], ["Sc", "16e", 0.6304, 0.6304, 0.6304], ["S", "16e", 0.3832, 0.3832, 0.3832], ["S", "16e", 0.8715, 0.8715, 0.8715]], "relaxed_in": "r²SCAN", "starting_structure": "a calculated one from the Alexandria database"}, "ground_state": {"method": "r²SCAN", "program": "dft", "energy_above_hull_meV_per_atom": 40, "magnetic_order": "none"}, "notes_on_the_results": {"notes": ["The electrons' response keeps r²SCAN's own gap, which is about 1.2 eV on its k-mesh, though a mesh can miss the band edges. The cell is clamped, as above its acoustic resonances, so the part that a piezoelectric strain adds is left out.", "The product n³r is largest for about the same light and field as r.", "The ratio of n³r to the clamped permittivity along the field is largest for about the same light and field as r."]}, "run_times": {"this_property": ["r²SCAN DFPT Raman tensors and χ⁽²⁾ with their ground state (14 atoms, 3×3×3 k-mesh, 4×4×4 k-mesh for the density and further k-points of its own for the field's response): 72 s on 16 vCPUs (Intel Xeon).", "r²SCAN DFPT Γ-point phonons, permittivity and Born charges with their ground state (14 atoms, 5×5×5 k-mesh, further k-points of its own for the field's response): 3.1 min on 4 vCPUs (Intel Xeon 6975P-C).", "Together these used 32 vCPU-minutes."]}}